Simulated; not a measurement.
{"formula": "LiGaSe2", "space_group": "Pna2_1", "property": "the gap in a hybrid that is tuned to an exact condition in this crystal", "method": {"name": "an optimally tuned hybrid, starting from the crystal as relaxed in r²SCAN", "program": "Our DFT code; Quantum ESPRESSO 7.5 and the patched development version 8.0dev_s227 for the tuning; Wannier90 4.0.3", "run_in": "an optimally tuned hybrid with spin–orbit coupling", "in_general": "It is a PBE-based variant of Wing et al.'s hybrid (arXiv:2012.03278). Exact exchange has a share 1/ε∞ at long range. At short range it is tuned until removing an electron from a valence Wannier function costs its level's depth. Elements beyond Ni bring spin–orbit coupling. On 16 simple solids' measured cells, ours missed measured gaps by 0.13 eV on average, 0.4 at worst, allowing for omitted zero-point motion. Quantum ESPRESSO gives the energies, Wannier90 the function, pydefect the images' term and our DFT code the bands. Our own scripts find the share and the function's level and spread, and take spin–orbit coupling and off-mesh edges from a simpler hybrid.", "caveats": ["With r²SCAN's permittivity in place of a hybrid's, this version's gaps lay 0.1 eV under the published method's on average in 16 solids, and 0.3 eV under at most."]}, "notes": ["The crystal as relaxed in r²SCAN was calculated, with no atom moved, in a hybrid based on PBE whose share of exact exchange changes smoothly with the distance between electrons, from one value to another, and is half-way at 1.3 Å. That distance, set by a range parameter of 0.2 per bohr, is held fixed. Quantum ESPRESSO and Wannier90 tuned the share, and our DFT code gave the bands."], "values": {"band_gap_by_the_optimally_tuned_hybrid_in_eV": 3.76, "excess_of_the_least_direct_gap_over_the_band_gap_by_the_optimally_tuned_hybrid_in_eV": 0, "tuned_share_of_exact_exchange_at_short_range_in_%": 34.4, "spread_of_the_Wannier_function_that_it's_tuned_on_in_Å²": 2.34}, "structure": {"cell": {"a": 6.878, "b": 8.278, "c": 6.591}, "sites": [["Li", "4a", 0.0875, 0.1218, 0], ["Ga", "4a", 0.0729, 0.626, 0.0032], ["Se", "4a", 0.0662, 0.6184, 0.3704], ["Se", "4a", 0.0937, 0.1346, 0.3871]], "relaxed_in": "r²SCAN", "starting_structure": "a measured one from the Crystallography Open Database"}, "notes_on_the_results": {"notes": ["At long range the share is 19.0%, the inverse of the electronic permittivity, which by perturbation theory in r²SCAN is 5.28, the mean of the principal values 5.10, 5.36 and 5.37.", "The share at short range was tuned on a Wannier function of the topmost isolated valence bands (5 per formula unit). Of the functions nearest to Se, which make up 81% of the levels near the valence top, it had the highest mean level in a first trial. Its centre is at Se, and its spread is 2.34 Å².", "In exact theory, taking an electron out of the highest filled level costs just that level's depth. A solid's bands are too spread out to show whether a hybrid obeys this, so it is asked of the function. In a cell of 32 atoms, with 0.43 eV added for the hole's periodic images, taking the electron out cost 0.12 eV more than the depth at a share of 28%, and 0.01 eV more than the depth at a share of 34%. A straight line through those gives the tuned share, 34.4%. An error of a tenth in the images' term would move that by 2.2 points.", "Band gap in the tuned hybrid, with spin–orbit coupling: 3.76 eV, direct, at Γ. Without the coupling the band gap is 3.89 eV. The change that the coupling makes was found on a coarser k-mesh."]}, "run_times": {"this_calculation": ["Our DFT code, r²SCAN DFPT permittivity and Born charges with their ground state (16 atoms, 48 k-points, further k-points of its own for the field's response): 26 s on 16 vCPUs (AMD EPYC).", "pydefect, image-charge correction: 1 s on 4 vCPUs (AMD EPYC).", "Our DFT code, PBE-based global hybrid single point with band energies, 2 runs (16 atoms, bands at 5 k-points): 84 s (12 k-points) and 3.3 min (36 k-points) on 16 vCPUs (AMD EPYC).", "Our DFT code, range-separated hybrid single point, 2 runs (16 atoms): 36 s (12 k-points) and 5.8 min (36 k-points) on 16 vCPUs.", "Our DFT code, r²SCAN+SOC single point with band energies (16 atoms, 3×3×3 k-mesh, with a search for the band edges over many further k-points): 14 s on 16 vCPUs (AMD EPYC).", "Our DFT code, PBE-based global hybrid+SOC single point (16 atoms, 12 k-points): 5.6 min on 16 vCPUs (Intel Xeon)."]}}